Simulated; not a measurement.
{"title": "Br* + H* → HBr(g), at two top atoms that face each other across a trough (Ge–Br and Sn–H) on otherwise H-covered Ge(110)", "sort": "recombinative desorption", "process": "epitaxy on Ge from the vapour, or its doping, pretreatment or contamination", "equation": "Br* + H* → HBr(g)", "surface": "H-covered Ge(110): unreconstructed. Each dangling bond bears H, except at the reacting site. The site is two top atoms that face each other across a trough (Ge and Sn), of which the first bears Br and the second H. In the equation, * marks a group on the surface.", "series": [{"series": "recombinative desorption, as the reaction changes (crystal: Ge; face: (110); cover of the other sites: H; site: two top atoms that face each other across a trough; site's atoms: Ge and Sn)", "what_changes": "the reaction", "here": "Br* + H* → HBr(g), at two top atoms that face each other across a trough (Ge–Br and Sn–H)"}, {"series": "recombinative desorption, as the site's atoms change (reaction: Br* + H* → HBr(g); crystal: Ge; face: (110); cover of the other sites: H; site: two top atoms that face each other across a trough)", "what_changes": "the site's atoms", "here": "at two top atoms that face each other across a trough (Ge–Br and Sn–H)"}, {"series": "recombinative desorption, as the site changes (reaction: Br* + H* → HBr(g); crystal: Ge; face: (110); cover of the other sites: H; site's atoms: Ge and Sn)", "what_changes": "the site", "here": "at two top atoms that face each other across a trough (Ge–Br and Sn–H)"}], "method": {"slab": "The slab has 5 atomic layers, and was built at the bulk's r²SCAN+rVV10 lattice constants. Its lowest layer is held, as is the underside's ending of H. The top's reconstruction and cover were chosen, and weren't tested against others. For this record DFT relaxed all but the 24 held atoms of the slab's 84 (SnGe₅₉H₂₃Br), in a periodic cell of 12.00 by 11.31 Å at 90° (1.36 nm²) that is 25 Å high.", "dft": "Plane-wave PAW DFT in our DFT code, with a cutoff of 510 eV (around which the plane waves fade out), a 2×2 mesh of k-points shifted from Γ by 0.5 and 0.5 of a step, Gaussian smearing of 0.02 eV and a dipole correction. Each gas is one molecule in a box, at the same cutoff. Structures were converged on r²SCAN+rVV10's own forces, to 0.03 eV/Å unless a doubt says otherwise, by our optimiser, in which a learned potential only chooses the next point. Each energy is then a single point with a search for lower electronic states, magnetic ones included. The values in HSE06-D3(BJ), rev-vdW-DF2 and RPBE are such single points on r²SCAN+rVV10's structures, and not those methods' own minima or saddles. RPBE has no dispersion term, so can put a state that dispersion binds, as it does a large adsorbed molecule, far too high. The values on a finer k-mesh are single points on the same structures.", "search": "Paths were searched with the potential PET-MAD (PET-MAD-S 1.6, learned from r²SCAN without spin), with D3(BJ) added. From 1 choice of reacting atoms it relaxed 95 poses with the bonds half made, tried to climb from 1 of them to saddles, and drove the bonds from 10 other starts, and found 11 paths, repeats included. One of the lowest paths was then tried in DFT. A lower path, or another reaction altogether, may exist.", "zero_point_terms": "They are harmonic, from the vibrations of 14 atoms at and around the reacting bonds, with all the others held. Each is for r²SCAN+rVV10's own states, and needn't suit a method whose value is between others."}, "known_errors": ["This sort of step missed our check against measurements. Against 6 measured barriers to the desorption of H₂ from Si, Ge and diamond, and of HCl and HBr from Ge, with zero-point terms added and the lowest of our mechanisms for each, r²SCAN+rVV10 was off by 0.33 eV on average (15% of their mean size), and too high in 4. On the same structures the error was 0.34 eV (15%) in HSE06-D3(BJ), 0.43 eV (19%) in rev-vdW-DF2, 0.49 eV (21%) in RPBE. Of 8 differences over 0.3 eV between those cases, r²SCAN+rVV10 had the right sign in 8, and was off by 0.63 eV (39%) on average. Most of the references rest on desorption peaks with an assumed prefactor, and are uncertain by about 15%. The largest misses, on diamond, are each for one mechanism. ", "In 94 random steps of this kind, a second search with two to four times the tries found a path more than 0.1 eV lower, or one with no barrier, in 6, where barriers averaged 1.0 eV. Six slower ones hadn't ended, and neither search can find a mechanism that wasn't among its routes.", "On our structures, mostly of non-metals, VASP's single points repeated 133 of r²SCAN+rVV10's barriers to 0.008 eV on average (1% of their mean size), and 159 reaction energies to 0.012 eV (1%). A finer k-mesh moved such values by under 0.01 eV on average (under 1%), and by 0.17 eV at most.", "Energies are electronic ones, extrapolated to no smearing, with no zero-point, thermal or entropy terms and no spin–orbit coupling. They hold for this slab and coverage, and the slab's size wasn't varied for this case."], "reacting_bonds": {"site_and_mechanism": "the two groups join and leave", "bonds_to_form": ["Br84–H83"], "bonds_to_break": ["Sn10–H83"], "bonds_free_to_break_or_stay": ["Ge8–Br84"]}, "outcome": "No saddle was found. The path rose to a shallow minimum 1.99 eV above its start. So as far as it was followed, the step needs only the rise to the products apart. The rest of the way to the gas wasn't calculated.", "values": [{"quantity": "rise with no saddle", "definition": "The energy of the products apart less that of the surface before the step. r²SCAN+rVV10 found no saddle on the way. The other methods didn't test for one.", "eV": {"r²SCAN+rVV10": 2.21, "HSE06-D3(BJ)": 2.34, "rev-vdW-DF2": 1.95, "RPBE": 1.53, "r²SCAN+rVV10 on a finer k-mesh": 2.21}, "agreement": "The slab's 3 methods with dispersion span 0.39 eV, or 18% of r²SCAN+rVV10's value.", "zero_point_term_to_add_eV": {"r²SCAN+rVV10": -0.05}}, {"quantity": "largest rise", "definition": "Each method's own largest rise from one state to a later one, between the reactants and the products, among the states that it calculated. In r²SCAN+rVV10 it's from the surface before the step to the products apart.", "eV": {"r²SCAN+rVV10": 2.21, "HSE06-D3(BJ)": 2.34, "rev-vdW-DF2": 1.95, "RPBE": 1.57, "r²SCAN+rVV10 on a finer k-mesh": 2.21}, "agreement": "The slab's 3 methods with dispersion span 0.39 eV, or 18% of r²SCAN+rVV10's value.", "zero_point_term_to_add_eV": {"r²SCAN+rVV10": -0.05}}, {"quantity": "reaction energy", "definition": "The energy of the products apart less that of the surface before the step. It's negative where the step releases energy. The surface after is the lowest of 3 relaxed forms.", "eV": {"r²SCAN+rVV10": 2.21, "HSE06-D3(BJ)": 2.34, "rev-vdW-DF2": 1.95, "RPBE": 1.53, "r²SCAN+rVV10 on a finer k-mesh": 2.21}, "agreement": "The slab's 3 methods with dispersion agree on the sign, and span 0.39 eV, or 18% of r²SCAN+rVV10's value. RPBE, without dispersion, has the same sign as r²SCAN+rVV10.", "zero_point_term_to_add_eV": {"r²SCAN+rVV10": -0.05}}, {"quantity": "reaction energy before anything leaves", "definition": "The energy of the path's end less that of the surface before the step.", "eV": {"r²SCAN+rVV10": 1.99, "HSE06-D3(BJ)": 2.06, "rev-vdW-DF2": 1.74, "RPBE": 1.57, "r²SCAN+rVV10 on a finer k-mesh": 1.98}, "agreement": "The slab's 3 methods with dispersion agree on the sign, and span 0.32 eV, or 16% of r²SCAN+rVV10's value. RPBE, without dispersion, has the same sign as r²SCAN+rVV10.", "zero_point_term_to_add_eV": {"r²SCAN+rVV10": -0.04}}, {"quantity": "desorption energy of what leaves", "definition": "The energy of the products apart less that of the path's end. It includes the surface's relaxation afterwards, and no barrier to it was searched for.", "eV": {"r²SCAN+rVV10": 0.23, "HSE06-D3(BJ)": 0.28, "rev-vdW-DF2": 0.21, "RPBE": -0.05, "r²SCAN+rVV10 on a finer k-mesh": 0.23}, "agreement": "The slab's 3 methods with dispersion agree on the sign, and span 0.07 eV, or 30% of r²SCAN+rVV10's value. RPBE, without dispersion, has the opposite sign to r²SCAN+rVV10.", "zero_point_term_to_add_eV": {"r²SCAN+rVV10": -0.01}}], "states": {"about": "All of these are r²SCAN+rVV10's, unless a key names another method. An atom's number is its place in the cell, and a bonded neighbour is any atom within about 1.3 times the sum of the covalent radii, which at a saddle can be a mere contact. Energies count from the surface before the step, with any arriving gas far away. Stiff vibrations are the harmonic ones above 1300 cm⁻¹, of the atoms around the reacting bonds alone. Bader's charges are left out where their basins were doubtful, and on a slab with covalent bonds between like atoms, where their signs can mislead. Löwdin's are on another scale, and are too positive by the electrons that their orbitals miss, as their mean shows. Atoms' moments are Hirshfeld's. A slab's gap and edges are those of the whole thin slab at its k-points, surface states and underside included, so they aren't the material's own. Those points omit Γ, so they can overstate even the slab's gap, and serve only to compare states. Where a molecule has no bound empty level, its LUMO is a state of its box. The dipole is the whole cell's, and is positive where its positive end is on top.", "in_order": [{"state": "the surface before the step", "is": "a minimum", "energy_eV": 0.0, "lengths_Å": {"Br84–H83": 3.09, "Sn10–H83": 1.71, "Ge8–Br84": 2.36}, "stiff_vibrations_per_cm": [1885, 2043, 2044, 2051, 2057], "bonded_neighbours_Å": {"Ge8": "Br84 2.36, Ge5 2.43, Ge4 2.43, Ge20 2.44", "Sn10": "H83 1.71, Ge1 2.58, Ge2 2.59, Ge22 2.62", "H83": "Sn10 1.71", "Br84": "Ge8 2.36"}, "loewdin_charges_e": {"Ge8": 0.24, "Sn10": 0.35, "H83": -0.07, "Br84": -0.23, "mean of all atoms": 0.03}, "gap_eV": {"r²SCAN+rVV10": 2.1, "HSE06-D3(BJ)": 2.46}, "band_edges_from_the_vacuum_eV": {"r²SCAN+rVV10": {"highest_filled": -5.18, "lowest_empty": -3.09}, "HSE06-D3(BJ)": {"highest_filled": -5.35, "lowest_empty": -2.89}}, "dipole_e_Å": -0.17}, {"state": "the path's start", "is": "a minimum", "energy_eV": 0.0, "lengths_Å": {"Br84–H83": 3.1, "Sn10–H83": 1.71, "Ge8–Br84": 2.36}}, {"state": "the path's end", "is": "a minimum", "energy_eV": 1.99, "lengths_Å": {"Br84–H83": 1.46, "Sn10–H83": 2.51, "Ge8–Br84": 3.8}, "stiff_vibrations_per_cm": [2037, 2040, 2041, 2046, 2053], "bonded_neighbours_Å": {"Ge8": "Ge4 2.43, Ge5 2.43, Ge20 2.43", "Sn10": "Ge2 2.60, Ge1 2.60, Ge22 2.63", "H83": "Br84 1.46", "Br84": "H83 1.46"}, "loewdin_charges_e": {"Ge8": 0.03, "Sn10": 0.2, "H83": 0.14, "Br84": -0.15, "mean of all atoms": 0.03}, "moments_muB": {"cell": 0.0, "Ge8": 0.47, "Sn10": -0.38}, "gap_eV": {"r²SCAN+rVV10": 0.39, "HSE06-D3(BJ)": 0.66}, "dipole_e_Å": -0.22}, {"state": "the surface after the step", "is": "a minimum", "stiff_vibrations_per_cm": [2034, 2036, 2040, 2047], "bonded_neighbours_Å": {"Ge8": "Ge20 2.43, Ge4 2.43, Ge5 2.44", "Sn10": "Ge2 2.61, Ge1 2.61, Ge22 2.63"}, "loewdin_charges_e": {"Ge8": 0.01, "Sn10": 0.21, "mean of all atoms": 0.03}, "moments_muB": {"cell": 0.0, "Ge8": 0.48, "Sn10": -0.48}, "gap_eV": {"r²SCAN+rVV10": 0.65, "HSE06-D3(BJ)": 0.95}, "band_edges_from_the_vacuum_eV": {"r²SCAN+rVV10": {"highest_filled": -4.88, "lowest_empty": -4.23}, "HSE06-D3(BJ)": {"highest_filled": -5.02, "lowest_empty": -4.07}}, "dipole_e_Å": -0.04}, {"state": "the leaving gas", "is": "a molecule of HBr", "lengths_Å": {"Br84–H83": 1.42}, "stiff_vibrations_per_cm": [2636], "bonded_neighbours_Å": {"H83": "Br84 1.42", "Br84": "H83 1.42"}, "loewdin_charges_e": {"H83": 0.22, "Br84": -0.14, "mean of all atoms": 0.04}, "homo_lumo_gap_eV": {"r²SCAN+rVV10": 6.8, "HSE06-D3(BJ)": 7.32}}]}, "structures": {"about": "Positions in Å of the reacting groups and the atoms that hold them, with the vacuum along +z. The slab is periodic in its plane, so two bonded atoms may be printed a cell apart. The minima and saddles are r²SCAN+rVV10's.", "the path's start": "Ge1 -0.12 11.43 15.23; Ge2 4.11 11.39 15.27; Ge4 1.97 4.23 15.19; Ge5 6.04 4.22 15.18; Ge8 4.01 5.56 15.13; Sn10 1.97 9.94 15.43; Ge20 4.01 7.08 13.22; Ge22 1.99 8.46 13.25; H83 1.86 8.97 16.84; Br84 4.06 6.82 17.13", "the path's end": "Ge1 -0.10 11.37 15.27; Ge2 4.11 11.38 15.26; Ge4 2.00 4.29 15.22; Ge5 5.99 4.28 15.21; Ge8 4.00 5.68 15.22; Sn10 2.01 9.86 15.45; Ge20 4.00 7.06 13.22; Ge22 2.00 8.46 13.22; H83 2.37 8.20 17.30; Br84 2.66 7.28 18.39"}, "run_times": ["relaxations with the learned potential PET-MAD and D3(BJ) (84 atoms): 25 s on 8 vCPUs (AMD EPYC).", "search for the step's paths with the learned potential PET-MAD and D3(BJ) (84 atoms): 882 s on 16 vCPUs (AMD EPYC).", "r²SCAN+rVV10 relaxation in our DFT code, with the learned potential PET-MAD choosing the steps, 4 runs (82 to 84 atoms): 60 to 730 s each on 16 vCPUs (AMD EPYC, Intel Xeon).", "r²SCAN+rVV10 single point in our DFT code, with a search for lower electronic states, 7 runs (82 to 84 atoms): 138 to 853 s each on 16 vCPUs (AMD EPYC, AMD EPYC 9755, Intel Xeon).", "r²SCAN+rVV10 search for saddles and their ends in our DFT code, with the learned potential PET-MAD choosing the steps (84 atoms): 11,200 s on 16 vCPUs (Intel Xeon).", "r²SCAN+rVV10 relaxation of a molecule in our DFT code, with the learned potential PET-MAD choosing the steps (2 atoms): 14 s on 8 vCPUs (AMD EPYC).", "r²SCAN+rVV10 single point of a molecule in our DFT code, with a search for lower electronic states, 2 runs (2 atoms): 12 to 16 s each on 8 vCPUs (AMD EPYC).", "rev-vdW-DF2 single point of a molecule in our DFT code, with a search for lower electronic states (2 atoms): 13 s on 8 vCPUs (AMD EPYC).", "RPBE single point of a molecule in our DFT code, with a search for lower electronic states (2 atoms): 7 s on 8 vCPUs (AMD EPYC).", "HSE06-D3(BJ) single point of a molecule in our DFT code, with a search for lower electronic states (2 atoms): 14 s on 8 vCPUs (AMD EPYC).", "rev-vdW-DF2 single point in our DFT code, with a search for lower electronic states (84 atoms): 75 s on 16 vCPUs (AMD EPYC).", "RPBE single point in our DFT code, with a search for lower electronic states (84 atoms): 90 s on 16 vCPUs (Intel Xeon).", "HSE06-D3(BJ) single point in our DFT code, with a search for lower electronic states (84 atoms): 25 s on one H100.", "r²SCAN+rVV10 single point in our DFT code, with a search for lower electronic states (84 atoms): 150 s on 32 vCPUs (AMD EPYC).", "rev-vdW-DF2 single points on 2 structures in our DFT code, with a search for lower electronic states (84 atoms): 402 s on 16 vCPUs (AMD EPYC).", "RPBE single points on 2 structures in our DFT code, with a search for lower electronic states (84 atoms): 348 s on 16 vCPUs (Intel Xeon).", "HSE06-D3(BJ) single points on 2 structures in our DFT code, with a search for lower electronic states (84 atoms): 47 s on one H100.", "r²SCAN+rVV10 single points on 2 structures in our DFT code, with a search for lower electronic states (84 atoms): 935 s on 32 vCPUs (AMD EPYC).", "r²SCAN+rVV10 force constants by finite differences in our DFT code, 3 runs (82 to 84 atoms): 3,220 to 9,872 s each on 16 vCPUs (AMD EPYC, Intel Xeon).", "r²SCAN+rVV10 force constants by finite differences in our DFT code (2 atoms): 24 s on 8 vCPUs (AMD EPYC)."]}